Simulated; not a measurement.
{"formula": "PdSe2", "space_group": "Pbca", "property": "relaxed structure and ground state", "method": {"name": "vdW-DF2", "program": "VASP 6.6.1", "in_general": "The crystal is relaxed with density functional theory in VASP, a plane-wave PAW code, using vdW-DF2, a nonlocal van der Waals functional, with spin. DFT starts from a learned potential's guess (PET-MAD or PET-OMat) where that lies near the starting structure, and from the starting structure too where the guess goes far. A few collinear magnetic orders are tried wherever a moment survives, and the relaxation keeps the starting symmetry unless such an order lowers it. All this is at 0 K, for perfectly ordered crystals, without zero-point energy, spin–orbit coupling or a Hubbard U. VASP gives the energies, forces and stresses, and our own optimiser moves the atoms and the cell, with the stress corrected for the finite cutoff."}, "structure": {"cell": {"a": 6.002, "b": 6.147, "c": 8.413}, "sites": [["Pd", "4a", 0, 0, 0], ["Se", "8c", 0.1109, 0.1183, 0.4098]], "relaxed_in": "vdW-DF2", "starting_structure": "a measured one from the Crystallography Open Database", "before_relaxation": {"space_group": "Pbca", "cell": {"a": 5.72, "b": 5.8, "c": 7.67}, "sites": [["Pd", "4a", 0, 0, 0], ["Se", "8c", 0.11, 0.12, 0.41]]}}, "values": {"volume_Å3_per_atom": 25.87, "density_g_per_cm3": 5.66, "formation_energy_eV_per_atom": -0.254, "band_gap_eV": 0.14, "least_direct_gap_eV": 0.6, "magnetic_order": "none"}, "measured": ["Measured at an unlisted temperature: a = 5.720 Å, b = 5.800 Å and c = 7.670 Å (Naturwissenschaften 44, 229, 1957; COD 1539273). The relaxed volume is 22.0% larger. In the measured cell, the relaxed fractional coordinates put every atom within 0.02 Å of its measured place."], "notes_on_the_results": {"notes": ["Relaxed PdSe₂: space group Pbca, 12 atoms in the primitive cell, 25.87 Å³ per atom, 5.66 g/cm³", "Neighbours: Pd has 4 Se (2 at 2.55 and 2 at 2.56 Å) [PdSe₄ square, angles 86 to 94°]. Se has 1 Se at 2.49 Å and 2 Pd at 2.55 and 2.56 Å.", "The strongest bonds, judged by their lengths, form layers, and the shortest contact between those is Pd–Se at 3.59 Å.", "DFT ends in this structure both from the starting structure and from a learned potential's guess.", "Formation energy: −0.254 eV per atom, from fcc Pd (space group Fm-3m, ferromagnetic in vdW-DF2, unlike the real metal) and trigonal Se (space group P3_121).", "Magnetism: no moments survive from a start with parallel spins.", "Band gap (vdW-DF2): 0.14 eV, indirect, from Γ to a point near k = (0.34, 0.43, 0). The least direct gap is 0.60 eV, at a point near k = (0.28, 0.37, 0). Here k is in the reciprocal axes of the conventional cell."]}, "run_times": {"this_calculation": ["VASP, vdW-DF2 single point, 4 runs (12 atoms): from 45 s (3×3×3 k-mesh, spin-polarised, light settings) to 3.4 min (64 k-points) on 16 vCPUs, summing to 6.4 min.", "The learned potential PET-OMat, finite-difference Hessian to precondition DFT's relaxation, 4 runs (12 atoms): 11 to 13 s each on 4 vCPUs (AMD EPYC), summing to 46 s.", "VASP, vdW-DF2 relaxation, 4 runs (12 atoms): from 1.8 min (3×3×3 k-mesh, 3 steps) to 4.8 min (72 k-points, 3 steps) on 16 vCPUs, summing to 13 min.", "VASP, vdW-DF2 single point with band energies (12 atoms, 72 k-points, bands at 153 k-points): 4.1 min on 16 vCPUs (AMD EPYC).", "Together these used 6.3 vCPU-hours."]}}